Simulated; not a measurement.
{"formula": "La4Zr3O12", "space_group": "P1", "property": "point defect", "of": {"defect": "Mg on La's site", "site": ["La", "1a", 0.5629, 0.0938, 0.2636]}, "method": {"name": "HSE06 supercell at one k-point, with the atoms held where r²SCAN left them after a search in PBEsol, and corrected for its size", "program": "VASP 6.6.1, with our DFT code for the band gap and the permittivities, and pydefect 0.10.1 for the correction"}, "notes": ["This Mg has no valence electron left to give once the defect's charge is −1, so at +1 the further holes are on the host's atoms. Only the nearest neighbours are listed, so longer bonds may be left out.", "The remaining notes are on the crystal's structure and ground state.", "The gap in r²SCAN is typically 20 to 30% too narrow, by our tests."], "caution": "Some of these results are doubtful; see the notes after them.", "values": {"host_band_gap_eV": 5.47, "stable_charges": [2, 1, -1], "transition_levels": [{"charges": "+2/+1", "above_valence_band_eV": 0.96, "below_conduction_band_eV": 4.51}, {"charges": "+1/-1", "above_valence_band_eV": 1.08, "below_conduction_band_eV": 4.39}]}, "structure": {"cell": {"a": 6.622, "b": 6.635, "c": 6.638, "alpha": 98.03, "beta": 98.81, "gamma": 100.44}, "sites": [["La", "1a", 0, 0, 0], ["La", "1a", 0.0981, 0.2662, 0.5671], ["La", "1a", 0.4024, 0.788, 0.7201], ["La", "1a", 0.5629, 0.0938, 0.2636], ["Zr", "1a", 0.3245, 0.5352, 0.1561], ["Zr", "1a", 0.7177, 0.4068, 0.8758], ["Zr", "1a", 0.8445, 0.7008, 0.4631], ["O", "1a", 0.023, 0.3791, 0.9584], ["O", "1a", 0.1016, 0.9446, 0.6737], ["O", "1a", 0.1052, 0.5824, 0.4159], ["O", "1a", 0.275, 0.2513, 0.2676], ["O", "1a", 0.2855, 0.81, 0.0546], ["O", "1a", 0.3974, 0.4544, 0.8392], ["O", "1a", 0.5244, 0.7588, 0.4076], ["O", "1a", 0.6384, 0.0971, 0.9184], ["O", "1a", 0.663, 0.4872, 0.1846], ["O", "1a", 0.7522, 0.3183, 0.5696], ["O", "1a", 0.7701, 0.6994, 0.7692], ["O", "1a", 0.8801, 0.9529, 0.3097]], "relaxed_in": "r²SCAN", "starting_structure": "a guess, made by putting other elements into another crystal's structure, and relaxing or resizing it with learned potentials"}, "ground_state": {"method": "r²SCAN", "program": "our DFT code", "energy_above_hull_meV_per_atom": 65, "magnetic_order": "none"}, "notes_on_the_results": {"notes": ["Charges from +3 to −1 were calculated, in a supercell of 57 atoms whose images lie 9.5 Å apart. There, at one mean-value k-point, away from Γ, VASP relaxed 17 defect structures with PBEsol, and then, with r²SCAN, the best at each charge that the defect held. A relaxation stops, often at its first step in the second functional, once it is predicted to gain under 4 meV more in the first or 8 meV in the second, and that gain is counted. One that runs out of steps may have up to 50 meV left. The size correction (after Kumagai and Oba) uses a static permittivity of 22 to 30 by axis. Of three sites it is on the one that is lowest at a charge of −1, by 0.00 and 0.10 eV in PBEsol. Its other charges were started only there, and on another site its levels may differ. Of the four sites that La has, only three were calculated.", "VASP then ran HSE06 on four of the defect's structures and on the perfect cell, with the atoms held. Those are the states that were stable in r²SCAN or might become so, and the hybrid hasn't tested any other charge. The valence-band top is the perfect cell's highest level, moved by r²SCAN's step from its k-point to the true top, and the gap of 5.5 eV is HSE06's by our DFT code.", "As the Fermi level rises through the gap, the defect's charge goes from +2 to +1, then −1. (+2/+1) lies 0.96 eV above the valence-band top and 4.51 eV below the conduction-band bottom. (+1/−1) lies 1.08 eV above the valence-band top and 4.39 eV below the conduction-band bottom. It takes more than one electron at once (negative U), and there the charge 0 lies 0.26 eV higher.", "Counting from the valence-band top, the study from r²SCAN's energies, in the same gap, has (+2/−1) at 0.99 eV.", "At a charge of −1, it has 6 O at 2.17 to 2.39 Å, where La had 7 O at 2.34 to 2.72 Å (of which 1 O is now 3.22 Å away). At a charge of +1, it has 6 O at 1.98 to 2.53 Å, where La had 7 O at 2.34 to 2.72 Å (of which 1 O is now 3.20 Å away), and lies 0.5 Å off the site, and one O atom has moved 1.4 Å off its site, and two O have formed a bond of 1.51 Å. At a charge of +2, with one unpaired electron and 88% of the atoms' spin on two O, it has 5 O at 1.98 to 2.10 Å, where La had 7 O at 2.34 to 2.72 Å (of which 2 O are now 2.76 to 3.19 Å away), and lies 0.6 Å off the site, and one O atom has moved 1.6 Å off its site, and two O have formed a bond of 1.36 Å.", "At a charge of +2, HSE06 leaves a force of 1.8 eV/Å, net of any in the perfect cell, on an atom, so that state might gain up to some tenths of an eV by relaxing.", "Much of the conduction-band bottom lies on La, whose 4f levels r²SCAN misplaces, so the defect's levels are less sure than usual.", "In the study in r²SCAN, the last hole at a charge of +2 is bound hardly more deeply, if at all, than one that traps itself in the perfect crystal, which gains 1.03 eV with its self-interaction avoided. So it may belong or pass to the host, and that charge may not be stable. HSE06 often makes so wide a gap too narrow, by a few tenths of an eV or, in the widest, by over 2 eV, so levels may lie further from one edge or both than is given, and one just inside the true gap may be missed.", "The remaining notes are on the crystal's structure and ground state.", "Another structure of this formula, one built by analogy with a form of Y₄Zr₃O₁₂, in space group P-1, lies 24 meV per atom below the crystal."], "on_the_method": {"known_error": "Only two deep acceptors' levels were checked, which were 0.06 and 0.13 eV deeper than measured."}}, "run_times": {"this_property": ["Our DFT code, r²SCAN single point (19 atoms, 36 k-points): 22 s on 4 vCPUs (AMD EPYC).", "Our DFT code, HSE06 single point with band energies (19 atoms, 3×3×3 k-mesh, bands at 6 k-points): 2.9 min on 16 vCPUs (AMD EPYC).", "Our DFT code, r²SCAN single point with band energies (19 atoms, 75 k-points, bands at 4 k-points): 12 s on 16 vCPUs (AMD EPYC).", "Our DFT code, r²SCAN DFPT Γ-point phonons, permittivity and Born charges with their ground state (19 atoms, 36 k-points, further k-points of its own for the field's response): 81 s on 16 vCPUs (AMD EPYC).", "pydefect, finite-size charge corrections, 21 runs: 2 to 3 s each on 4 vCPUs, summing to 55 s.", "Its runs, timed or not, include those on the perfect crystal, and the semilocal search for the defect's structures."]}}